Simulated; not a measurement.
{"film": "amorphous In–Ga–Zn oxide (In:Ga:Zn = 1:1:4)", "defect": "two H in an oxygen vacancy", "method": "Plane-wave PAW DFT in VASP 6.6.1, with the potentials In_d, Ga_d_GW, Zn, O and H, at 450 eV, in a periodic amorphous cell of about 72 metal atoms, made self-consistent at the one k-point (¼, ¼, ¼). Each run begins with a rough one in PBEsol, which in a charged cell gives a BRMIX warning, as it starts from neutral atoms. Every run is a single point at a structure that r²SCAN relaxed in our DFT code, in a cell that a learned potential had quenched. A defect's structure is a minimum from a search about one site. It needn't be the lowest there, nor its charge the stable one. The cell has one defect for about 100 O, and a uniform background cancels any charge. Its O are matched to the perfect film's by the least movement, which also names any vacant site, and a distance from the defect is from the nearest of that site and its H. r²SCAN and LAK are meta-GGAs, and HSE06 is a screened hybrid. A shift is a core electron's binding energy, as XPS sees it, less its element's mean in the perfect cell. An initial-state shift has no hole, and is that of the depth of r²SCAN's 1s level, for the metals too. A shift with the hole comes from the cost in total energy of taking an electron from one atom's O 1s, In 3d, Ga 2p or Zn 2p shell and out of the cell, while the valence electrons relax, without spin, and the atoms and the other core electrons are held. That cost less the 1s level's depth is set against its mean over eight O, or two atoms of that metal, drawn at random from the perfect cell, and the difference is added to the initial-state shift. A defect's cell is aligned with the perfect one on the levels of the half of the atoms that lie furthest from the defect. The atoms described are any hydroxyl's O, the nearest metal to any H on metal and, where electrons are trapped, the nearby metal or pair of metals whose spheres gain most s electrons in r²SCAN. Beside an H, those must also match the metals that hold the electrons in our DFT code. If that leaves no O or no metal, the most changed one is added, which is that within 4 Å whose 1s level the defect moves most, up or down. In, Ga and Zn count as bonded to O within 2.65, 2.35 and 2.5 Å, and to H within 2.45, 2.2 and 2.25, and H to O within 1.3.", "film's_making": "The film is modelled by 6 cubic, periodic and stoichiometric cells of 156 atoms, with no surface and no hydrogen of their own. A learned potential cooled each from a melt, at 10 K/ps from 1,900 to 700 K, at no pressure. 2 more of this film's cells were dropped for beginning to crystallise. r²SCAN relaxed the cells to zero pressure, though a cube keeps a shear stress of about 1 GPa, and aged them: it put a vacancy (neutral, and +2) or a proton at each O, or a hydride beside each metal atom, relaxed, undid that and relaxed again, and kept any form that was over 0.04 eV lower with no O–O or metal–metal bond. A wider search can still find lower ones. A sputtered or ALD film isn't made so, and its structure may differ.", "known_errors": "An initial-state shift can have the wrong sign beside a defect: in our first 450 or so defects, r²SCAN's hole added 0.4 to 1.0 eV at a hydroxyl, and took 0.3 to 1.0 eV from a metal with trapped electrons, 0.2 ± 0.1 from a hydride's metal and 0.1 ± 0.2 from an O beside a vacancy. Beside a charged defect that was alone, with no free carriers, the shifts would be roughly 0.2 eV higher for each positive charge and lower for each negative one, which can be 100% of them, and that isn't added. The few drawn atoms leave the zero of the shifts with a hole unsure by about 0.04 eV, or 8% of a shift of 0.5 eV. In five defects' cells, a cutoff of 600 eV or four k-points moved r²SCAN's shifts by at most 0.01 eV, or 2% of their mean size. Between gases, such shifts were within about 5% of those of PySCF with all electrons, though each metal had only two or three gases. No larger cell was tried, and no second code has repeated a film.", "lab_check": "Against hydroxyls' measured O 1s shifts in eight crystalline hydroxides and oxyhydroxides, r²SCAN's were 14% (0.16 eV) off on average, mostly too small, which passes our bar of 25%. LAK's and HSE06's were 12% off. In amorphous InGaZnO₄, ZnGa₂O₄ and ZnAl₂O₄, seven separations of O 1s from a metal's line, less the same in that metal's own oxide, were 92% (0.23 eV) off in r²SCAN, which misses that bar, though the sources themselves scatter by 0.1 to 0.3 eV. The shifts of metal–metal bonds in GaSe and InSe had the right sign and were 33% too small, but are too few for a test. No shift at a vacancy or a hydride was checked.", "series": "XPS shifts: pairs of H in oxygen vacancies in amorphous In–Ga–Zn oxide (In:Ga:Zn = 1:1:4)", "cell": {"name": "cell 4, site 130", "atoms_with_no_defect": "In12 Ga12 Zn48 O84", "side_Å": 12.52, "film's_density_g/cm³": 5.7}, "charge": "+2", "hydrogen_is": "one H on metal and a hydroxyl", "metals_about_the_vacant_site_in_the_perfect_film": "InZn3", "atoms_within_4_Å_of_the_defect_or_described_below,_by_their_numbers_in_this_cell,_xyz_in_Å": "the vacant site: -0.31 -0.35 0.17; H 155: 0.00 0.00 0.00; H 156: 1.11 -0.28 -3.42; O 106: 1.00 0.46 -4.06; Zn 42: -0.06 1.36 0.97; Zn 37: 1.52 -0.30 -0.67; O 84: 1.25 -1.66 -2.05; Zn 70: -2.48 -1.30 -0.05; Zn 34: 1.95 -0.04 -5.77; Zn 56: -1.00 1.03 -3.88; In 2: 0.16 -2.51 1.53; In 3: 1.62 2.27 -2.83; O 120: -1.87 -2.02 1.64; O 86: -1.51 1.01 2.26; O 116: 2.05 -1.65 0.89; O 127: 2.61 1.07 -1.43; O 134: -0.45 1.84 -2.29; O 85: -1.86 -1.88 -1.76; O 148: 0.86 -1.71 -6.05; O 107: 1.36 1.55 2.22; Zn 29: 3.09 -2.34 -2.14; Ga 23: -0.22 -2.76 -1.84; O 137: -0.43 3.11 0.21; Zn 53: 2.08 -0.26 2.44; O 145: 0.50 -1.14 3.19; O 118: 3.59 -0.95 -5.43; O 126: -0.06 -3.64 -0.21; In 4: 0.66 -3.37 -4.77; O 117: -3.76 -0.05 0.64; Zn 49: -0.96 -0.80 -6.20; Zn 31: -2.88 1.80 1.22; Ga 13: -1.53 2.91 -1.27; In 10: -1.65 -0.78 3.40; O 88: 2.71 -3.44 -3.78; O 104: -2.21 -0.17 -4.80; O 77: 2.95 2.84 -4.38; O 113: 4.60 -1.21 -1.94; O 81: 1.50 1.43 5.58", "about_this_form": ["The perfect film here is a lower form of the cell, to which the search for this defect led, though the drawn atoms are the first form's."], "atoms": [{"line": "O 1s of atom 106", "is": "a hydroxyl's O", "neighbours_(and_how_many_O_each_metal_has)": "Zn at 2.02 Å (4 O), Zn at 2.09 Å (4 O), In at 2.27 Å (5 O); H at 0.982 Å", "from_the_defect_Å": 0.98, "in_the_perfect_film": "Zn at 1.96 Å (4 O), Zn at 1.97 Å (4 O), In at 2.08 Å (5 O), Zn at 2.17 Å (5 O)", "moved_from_there_Å": 0.91, "initial-state_shift_in_r²SCAN_eV": 0.77, "of_which_the_change_from_the_perfect_film_eV": 1.12, "shift_with_the_hole_eV": {"r²SCAN": 1.47, "LAK": 1.6, "HSE06": 1.51}}, {"line": "Zn 2p of atom 42", "is": "the nearest metal to an H on metal", "neighbours": "O at 1.91, 1.94 and 1.97 Å; H at 1.67 Å; nearest metal Zn at 2.82 Å", "from_the_defect_Å": 1.67, "in_the_perfect_film": "O at 1.90, 1.96, 1.96 and 1.99 Å; nearest metal Zn at 2.82 Å", "moved_from_there_Å": 0.23, "initial-state_shift_in_r²SCAN_eV": 0.56, "of_which_the_change_from_the_perfect_film_eV": 0.72, "shift_with_the_hole_eV": {"r²SCAN": 0.2, "LAK": 0.13, "HSE06": 0.17}}], "other_atoms_within_4_Å": {"columns": "the atom (and its neighbours), its distance from the defect in Å, its initial-state shift in r²SCAN, and the change in that from the perfect film, in eV", "rows": ["Zn 37 (3 O and 1 H, was 4 O) 1.69 1.03 0.95", "O 84 (GaZn2) 1.95 0.46 0.14", "Zn 70 (3 O, was 4 O) 2.38 1.17 0.95", "Zn 34 (4 O) 2.50 -0.21 0.14", "Zn 56 (4 O) 2.53 0.37 0.30", "In 2 (5 O, was 6 O) 2.60 0.15 0.59", "In 3 (5 O) 2.66 -0.02 0.21", "O 120 (In2Zn2) 2.72 0.54 0.58", "O 86 (InZn4, was InZn3) 2.76 -0.29 0.00", "O 116 (InGaZn2, was InGaZn) 2.77 0.84 0.87", "O 127 (In2Zn) 2.84 0.19 0.15", "O 134 (InGaZn, was InGaZn2) 2.87 -0.13 -0.36", "O 85 (InGaZn) 2.91 0.81 0.43", "O 148 (In2Zn2) 3.00 0.32 0.09", "O 107 (Zn4) 3.03 -0.05 0.16", "Zn 29 (4 O, was 3 O) 3.13 0.56 -0.32", "Ga 23 (4 O) 3.14 0.52 0.18", "O 137 (Ga2Zn) 3.14 0.11 -0.05", "Zn 53 (4 O) 3.21 -0.01 0.24", "O 145 (In3Zn, was In3Zn2) 3.23 -0.06 0.27", "O 118 (GaZn2) 3.26 -0.28 -0.13", "O 126 (InGaZn2) 3.32 0.93 0.23", "In 4 (5 O) 3.40 0.66 0.01", "O 117 (Zn4) 3.50 0.28 0.16", "Zn 49 (4 O) 3.50 0.25 0.09", "Zn 31 (4 O) 3.51 0.50 -0.07", "Ga 13 (4 O) 3.52 -0.44 -0.18", "In 10 (6 O) 3.53 -0.42 0.15", "O 88 (InGa2Zn) 3.56 0.65 0.01", "O 104 (InZn3) 3.59 0.57 0.14", "O 77 (InZn2) 3.74 -0.32 0.29", "O 113 (In2Zn) 3.90 -0.30 -0.12", "O 81 (Zn4) 3.93 -0.11 0.45"]}, "initial-state_shifts_in_r²SCAN_of_the_cell's_82_O_other_than_a_hydroxyl's": {"mean_change_from_the_perfect_film_of_the_19_within_4_Å_eV": 0.17, "greatest_eV": {"here": 1.53, "at_the_same_sites_in_the_perfect_film": 1.43}, "number_over_+0.8_eV": {"here": 5, "at_the_same_sites_in_the_perfect_film": 2}}, "rough_addition_to_the_shifts_beside_the_defect_if_it_were_alone,_with_no_background_or_free_carriers,_as_a_point_charge_in_the_film's_calculated_static_permittivity_eV": 0.45, "mean_seconds_for_one_hole_on_16_vCPUs,_with_the_last_two_starting_from_r²SCAN's_orbitals": {"the start in PBEsol": 198, "r²SCAN": 368, "LAK": 392, "HSE06": 2360}, "run_times": ["r²SCAN ground state, with core levels and field gradients, in VASP, 2 runs (156 to 157 atoms): 742 to 961 s each on 16 vCPUs (AMD EPYC).", "single points with a core hole in r²SCAN, then LAK, then HSE06, in VASP, 2 runs (157 atoms): 3,236 to 3,404 s each on 16 vCPUs (AMD EPYC).", "LAK ground state, with core levels and field gradients, in VASP (157 atoms): 674 s on 16 vCPUs (Intel Xeon).", "HSE06 ground state, with core levels and field gradients, in VASP (157 atoms): 2,572 s on 16 vCPUs (AMD EPYC)."]}